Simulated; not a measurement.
{"material": "TaAl₃ on N-terminated diamond(001)", "family": "contacts to diamond", "design": {"semiconductor": "diamond", "face": "(001)", "contact": "TaAl3", "termination": "N"}, "name": "TaAl₃ on N-terminated diamond(001)", "semiconductor": "diamond", "semiconductor_face": "(001)", "contact": "TaAl3", "contact_structure": "relaxed from COD 4312726", "contact_space_group": "I4/mmm", "spin": "none, so any magnetic order is left out", "terminating_element": "N", "segregated_element": null, "method": "Periodic cells of alternating semiconductor and contact, each with two interfaces and its own orientation of the contact, which takes the strain. The learned potential PET-MAD chose each cell's endings and arrangement. Our DFT code then relaxed all but the semiconductor's middle in r²SCAN (PAW, 480 eV). A barrier joins r²SCAN's Fermi level to the bulk's HSE06 band edges through the electrostatic potential in that middle, with spin–orbit coupling in the valence edge. It and the interface energy are means of the cell's two interfaces. The interface energy is against the bulk semiconductor and the strained contact, whose strain energy is the learned potential's, at the chemical potentials given, which are in the middle of any range that is left free, and against the pure element for any added atoms. That with no reservoir has each cell at the potentials that favour it least, of those that the two crystals allow. A relaxation has settled once its forces are under 0.12 eV/Å and the next step promises under 0.03 eV, or once they are under 0.35 eV/Å and two steps have gained under 0.03 eV.", "check_against_measurements": {"summary": "This method failed its comparison with measurements on such contacts. Against published hole barriers of 38 contacts on bare or terminated diamond, it was 0.62 eV off (root mean square), and 0.31 eV too high on average. The difference between two contacts or terminations was 0.66 eV off, which ties with the 0.67 eV of predicting none. Compounds and interface energies are unchecked. That comparison came before terminated faces were made to keep their order, and a rerun of most of those cases was no better. The calculated gap is 5.30 eV, against a measured 5.47 (as quoted by Baumann and Nemanich, Journal of Applied Physics 83, 2072, 1998). So these values are this method's, and aren't known to be a real contact's.", "properties": {}}, "notes": ["with one cell, the barrier is that of the arrangement found, and another search could give a different one", "every interface is clean and at 0 K; the search lets the outer 3 to 4 Å of each crystal mix, which for a reactive metal can take up most or all of the contact, as that may be only 11 Å thick", "the search is short and can miss the lowest arrangement, and the barriers have no image lowering or band bending", "the k-mesh is shifted to leave out the zone's centre, so states at a band's very edge aren't sampled; a negative barrier means that the Fermi level lies in the band, and its size is rough", "VASP supplied the band edges' small steps from the k-mesh to the true extrema, and the spin–orbit shift", "each face has one terminating atom for each of its outer atoms, and the search favoured arrangements that keep that layer on it under the contact"], "electron_barrier_eV": 3.3, "hole_barrier_eV": 2.0, "hse06_band_gap_eV": 5.3, "interface_energy_J_per_m2": 2.1, "interface_energy_with_no_reservoir_J_per_m2": 2.34, "values_are": "means over the cells", "cells_without_a_result": 0, "barrier_standard_error_eV": 0.17, "barrier_standard_error_is": "from the 0.17 eV by which such a contact's cells usually scatter", "chemical_potentials_against_the_elements_eV": {"C": 0.0, "Ta": -0.74, "Al": -0.25}, "cells": [{"contact_face": "(001)", "contact_strains_percent": [-1.5, -1.5], "area_angstrom2": 57.1, "formula": "C171Al43N18Ta12", "electron_barrier_eV": 3.3, "hole_barrier_eV": 2.0, "interface_energy_J_per_m2": 2.1, "rough_electron_barriers_at_the_semiconductors_upper_and_lower_faces_from_the_field_in_its_middle_eV": [3.36, 3.24], "k_mesh": [4, 4, 1], "largest_force_eV_per_angstrom": 0.336, "relaxation_settled": true, "thickest_mixed_layer_angstrom": 0.0, "contact_atoms": 55, "contact_atoms_over_3.6_angstrom_from_the_semiconductors": 40, "structure_from_the_learned_potential": {"lattice_angstrom": [[7.553, 0.0, 0.0], [0.0, 7.553, 0.0], [-0.02, 1.874, 33.565]], "species": ["Al", "Al", "Ta", "Ta", "Ta", "Ta", "Al", "Al", "Al", "Al", "Al", "Al", "Al", "Al", "Al", "N", "N", "N", "N", "N", "N", "N", "N", "N", "C", "C", "C", "C", "C", "C", "C", "C", "C", "C", "C", "C", "C", "C", "C", "C", "C", "C", "C", "C", "C", "C", "C", "C", "C", "C", "C", "C", "C", "C", "C", "C", "C", "C", "C", "C", "C", "C", "C", "C", "C", "C", "C", "C", "C", "C", "C", "C", "C", "C", "C", "C", "C", "C", "C", "C", "C", "C", "C", "C", "C", "C", "C", "C", "C", "C", "C", "C", "C", "C", "C", "C", "C", "C", "C", "C", "C", "C", "C", "C", "C", "C", "C", "C", "C", "C", "C", "C", "C", "C", "C", "C", "C", "C", "C", "C", "C", "C", "C", "C", "C", "C", "C", "C", "C", "C", "C", "C", "C", "C", "C", "C", "C", "C", "C", "C", "C", "C", "C", "C", "C", "C", "C", "C", "C", "C", "C", "C", "C", "C", "C", "C", "C", "C", "C", "C", "C", "C", "C", "C", "C", "C", "C", "C", "C", "C", "C", "C", "C", "C", "C", "C", "C", "C", "C", "C", "C", "C", "C", "C", "C", "C", "C", "C", "C", "C", "C", "C", "C", "C", "C", "N", "N", "N", "N", "N", "N", "N", "N", "N", "Al", "Al", "Al", "Al", "Al", "Al", "Al", "Al", "Al", "Al", "Al", "Ta", "Ta", "Ta", "Ta", "Al", "Al", "Al", "Al", "Al", "Al", "Al", "Al", "Al", "Ta", "Ta", "Ta", "Ta", "Al", "Al", "Al", "Al", "Al", "Al", "Al", "Al", "Al", "Al", "Al", "Al"], "cartesian_positions_angstrom": [[1.266, 1.83, -12.601], [1.266, 5.747, -12.603], [6.855, 7.567, -12.481], [3.23, 7.568, -12.478], [6.928, 3.792, -12.434], [3.155, 3.79, -12.433], [5.042, 5.658, -12.359], [5.044, 1.919, -12.359], [1.264, 3.782, -10.622], [2.695, 1.476, -10.342], [7.365, 1.484, -10.343], [7.366, 6.079, -10.347], [2.702, 6.078, -10.348], [5.025, 3.785, -10.278], [5.027, 0.008, -10.065], [1.258, 1.316, -8.968], [1.263, 6.24, -8.96], [3.798, 1.244, -8.854], [6.269, 6.319, -8.858], [6.266, 1.243, -8.854], [3.796, 6.319, -8.857], [3.802, 3.78, -8.814], [6.245, 3.777, -8.815], [1.251, 3.778, -8.809], [1.258, 0.004, -8.086], [1.254, 5.013, -8.028], [1.252, 2.541, -8.035], [3.798, 5.028, -7.997], [3.756, 0.003, -7.989], [6.269, 5.027, -8.003], [6.27, 2.532, -8.0], [3.796, 2.536, -7.995], [6.304, 0.002, -7.995], [0.008, 7.554, -7.143], [2.5, -0.002, -7.138], [2.516, 5.039, -7.118], [-0.005, 2.515, -7.123], [7.547, 5.043, -7.118], [2.509, 2.517, -7.12], [5.034, 0.0, -7.1], [5.036, 5.046, -7.086], [5.037, 2.516, -7.084], [0.006, 1.26, -6.24], [2.508, 1.258, -6.238], [0.005, 6.299, -6.237], [2.505, 6.296, -6.239], [2.517, 3.778, -6.226], [0.0, 3.776, -6.228], [5.039, 1.255, -6.214], [5.042, 6.3, -6.213], [5.035, 3.781, -6.209], [1.256, 1.264, -5.34], [1.259, 6.294, -5.342], [3.769, 6.302, -5.341], [1.26, 3.777, -5.338], [6.3, 1.258, -5.336], [3.772, 1.258, -5.34], [6.296, 3.776, -5.33], [3.775, 3.78, -5.333], [6.3, 6.305, -5.337], [3.772, 5.038, -4.448], [1.258, 5.036, -4.451], [1.255, 0.002, -4.45], [1.26, 2.521, -4.446], [6.3, 5.043, -4.449], [3.77, 2.519, -4.451], [6.3, 2.516, -4.445], [3.777, 0.007, -4.446], [6.299, 0.003, -4.445], [0.0, 0.0, -3.561], [0.0, 2.518, -3.561], [0.0, 5.036, -3.561], [2.518, 0.0, -3.561], [2.518, 2.518, -3.561], [2.518, 5.036, -3.561], [5.036, 0.0, -3.561], [5.036, 2.518, -3.561], [5.036, 5.036, -3.561], [0.0, 1.259, -2.67], [0.0, 3.777, -2.67], [0.0, 6.294, -2.67], [2.518, 1.259, -2.67], [2.518, 3.777, -2.67], [2.518, 6.294, -2.67], [5.036, 1.259, -2.67], [5.036, 3.777, -2.67], [5.036, 6.294, -2.67], [1.259, 6.294, -1.78], [1.259, 1.259, -1.78], [1.259, 3.777, -1.78], [3.777, 6.294, -1.78], [3.777, 1.259, -1.78], [3.777, 3.777, -1.78], [6.294, 6.294, -1.78], [6.294, 1.259, -1.78], [6.294, 3.777, -1.78], [1.259, 7.553, -0.89], [1.259, 2.518, -0.89], [1.259, 5.036, -0.89], [3.777, 7.553, -0.89], [3.777, 2.518, -0.89], [3.777, 5.036, -0.89], [6.294, 7.553, -0.89], [6.294, 2.518, -0.89], [6.294, 5.036, -0.89], [2.518, 5.036, 0.0], [2.518, 0.0, 0.0], [2.518, 2.518, 0.0], [5.036, 5.036, 0.0], [5.036, 0.0, 0.0], [5.036, 2.518, 0.0], [7.553, 5.036, 0.0], [7.553, 0.0, 0.0], [7.553, 2.518, 0.0], [2.518, 6.294, 0.89], [2.518, 1.259, 0.89], [2.518, 3.777, 0.89], [5.036, 6.294, 0.89], [5.036, 1.259, 0.89], [5.036, 3.777, 0.89], [7.553, 6.294, 0.89], [7.553, 1.259, 0.89], [7.553, 3.777, 0.89], [3.777, 3.777, 1.78], [3.777, 6.294, 1.78], [3.777, 1.259, 1.78], [6.294, 3.777, 1.78], [6.294, 6.294, 1.78], [6.294, 1.259, 1.78], [1.259, 3.777, 1.78], [1.259, 6.294, 1.78], [1.259, 1.259, 1.78], [3.777, 5.036, 2.67], [3.777, 7.553, 2.67], [3.777, 2.518, 2.67], [6.294, 5.036, 2.67], [6.294, 7.553, 2.67], [6.294, 2.518, 2.67], [1.259, 5.036, 2.67], [1.259, 7.553, 2.67], [1.259, 2.518, 2.67], [5.036, 2.518, 3.561], [5.036, 5.036, 3.561], [5.036, 0.0, 3.561], [7.553, 2.518, 3.561], [7.553, 5.036, 3.561], [7.553, 0.0, 3.561], [2.518, 2.518, 3.561], [2.518, 5.036, 3.561], [2.518, 0.0, 3.561], [7.548, 1.259, 4.446], [2.518, 1.258, 4.445], [2.516, 6.294, 4.441], [-0.005, 6.296, 4.44], [-0.008, 3.775, 4.446], [2.511, 3.779, 4.446], [5.04, 1.263, 4.457], [5.033, 3.776, 4.456], [5.038, 6.29, 4.456], [1.257, 1.252, 5.317], [1.256, 6.298, 5.309], [6.29, 3.774, 5.351], [1.252, 3.778, 5.318], [6.298, 1.261, 5.351], [6.299, 6.29, 5.347], [3.771, 3.778, 5.346], [3.775, 1.259, 5.345], [3.772, 6.283, 5.339], [1.255, 2.496, 6.184], [1.262, 5.06, 6.184], [1.262, -0.005, 6.206], [6.299, -0.001, 6.233], [6.306, 5.02, 6.245], [3.755, 2.532, 6.242], [3.767, -0.008, 6.226], [3.755, 5.018, 6.244], [6.304, 2.529, 6.247], [0.044, 5.032, 7.11], [0.018, 7.552, 7.106], [2.47, 2.521, 7.113], [5.032, -0.005, 7.112], [2.501, -0.009, 7.112], [0.04, 2.522, 7.111], [2.47, 5.024, 7.116], [5.031, 5.017, 7.162], [5.028, 2.525, 7.165], [0.398, 3.777, 7.98], [2.105, 3.772, 7.982], [0.036, 1.266, 7.986], [5.028, 3.774, 7.988], [0.038, 6.285, 7.988], [2.474, 1.264, 7.984], [2.474, 6.278, 7.994], [5.032, 1.244, 7.998], [5.033, 6.3, 7.998], [3.754, 1.274, 8.827], [6.309, 6.282, 8.829], [3.756, 6.276, 8.83], [6.305, 1.274, 8.83], [1.255, 1.324, 8.841], [1.254, 6.234, 8.844], [5.032, 3.774, 9.405], [2.462, 3.772, 9.414], [0.048, 3.775, 9.413], [6.352, 4.995, 10.14], [3.714, 4.992, 10.143], [6.351, 2.558, 10.142], [3.713, 2.555, 10.144], [1.254, 2.426, 10.38], [1.255, 5.128, 10.379], [3.369, -0.001, 10.412], [6.674, 0.001, 10.416], [1.25, 0.002, 12.374], [5.026, 3.779, 12.455], [5.023, -0.009, 12.507], [3.09, 5.693, 12.564], [6.959, 5.694, 12.563], [6.95, 1.858, 12.565], [3.099, 1.858, 12.566], [1.249, 3.771, 12.724], [6.918, -0.003, 14.687], [6.9, 3.776, 14.694], [3.129, -0.003, 14.687], [3.147, 3.776, 14.695], [1.249, 1.86, 14.716], [1.248, 5.691, 14.718], [5.025, 1.878, 14.665], [5.025, 5.674, 14.664], [5.024, 3.783, 16.827], [5.024, -0.007, 16.828], [1.247, 3.778, 16.844], [1.248, -0.002, 16.84], [6.907, 1.885, 16.82], [6.912, 5.664, 16.838], [3.144, 1.885, 16.821], [3.138, 5.664, 16.838], [5.024, 1.885, 18.944], [5.023, 5.661, 18.997], [1.246, 1.886, 18.936], [1.246, 5.66, 18.992], [6.89, 3.779, 18.968], [6.889, -0.007, 18.97], [3.158, 3.778, 18.968], [3.16, -0.007, 18.97]]}, "structure_relaxed_in_r2scan": {"lattice_angstrom": [[7.553, 0.0, 0.0], [0.0, 7.553, 0.0], [-0.007, 1.886, 33.632]], "species": ["Al", "Al", "Ta", "Ta", "Ta", "Ta", "Al", "Al", "Al", "Al", "Al", "Al", "Al", "Al", "Al", "N", "N", "N", "N", "N", "N", "N", "N", "N", "C", "C", "C", "C", "C", "C", "C", "C", "C", "C", "C", "C", "C", "C", "C", "C", "C", "C", "C", "C", "C", "C", "C", "C", "C", "C", "C", "C", "C", "C", "C", "C", "C", "C", "C", "C", "C", "C", "C", "C", "C", "C", "C", "C", "C", "C", "C", "C", "C", "C", "C", "C", "C", "C", "C", "C", "C", "C", "C", "C", "C", "C", "C", "C", "C", "C", "C", "C", "C", "C", "C", "C", "C", "C", "C", "C", "C", "C", "C", "C", "C", "C", "C", "C", "C", "C", "C", "C", "C", "C", "C", "C", "C", "C", "C", "C", "C", "C", "C", "C", "C", "C", "C", "C", "C", "C", "C", "C", "C", "C", "C", "C", "C", "C", "C", "C", "C", "C", "C", "C", "C", "C", "C", "C", "C", "C", "C", "C", "C", "C", "C", "C", "C", "C", "C", "C", "C", "C", "C", "C", "C", "C", "C", "C", "C", "C", "C", "C", "C", "C", "C", "C", "C", "C", "C", "C", "C", "C", "C", "C", "C", "C", "C", "C", "C", "C", "C", "C", "C", "C", "C", "N", "N", "N", "N", "N", "N", "N", "N", "N", "Al", "Al", "Al", "Al", "Al", "Al", "Al", "Al", "Al", "Al", "Al", "Ta", "Ta", "Ta", "Ta", "Al", "Al", "Al", "Al", "Al", "Al", "Al", "Al", "Al", "Ta", "Ta", "Ta", "Ta", "Al", "Al", "Al", "Al", "Al", "Al", "Al", "Al", "Al", "Al", "Al", "Al"], "cartesian_positions_angstrom": [[1.259, 1.871, -12.602], [1.259, 5.686, -12.604], [6.896, 7.555, -12.529], [3.175, 7.555, -12.53], [6.916, 3.779, -12.44], [3.155, 3.779, -12.441], [5.035, 5.672, -12.349], [5.035, 1.886, -12.352], [1.26, 3.777, -10.612], [2.696, 1.452, -10.347], [7.377, 1.451, -10.345], [7.376, 6.103, -10.346], [2.696, 6.103, -10.346], [5.037, 3.778, -10.275], [5.036, 0.001, -10.144], [1.26, 1.303, -8.948], [1.26, 6.25, -8.947], [3.8, 1.239, -8.853], [6.272, 6.313, -8.853], [6.27, 1.239, -8.852], [3.799, 6.314, -8.852], [3.809, 3.776, -8.814], [6.26, 3.776, -8.811], [1.259, 3.775, -8.787], [1.256, 0.001, -8.084], [1.26, 5.018, -8.028], [1.261, 2.532, -8.027], [3.796, 5.027, -8.008], [3.761, 0.0, -7.995], [6.273, 5.028, -8.007], [6.273, 2.525, -8.006], [3.797, 2.526, -8.007], [6.311, -0.001, -7.996], [0.016, 7.552, -7.141], [2.499, -0.001, -7.144], [2.522, 5.048, -7.123], [-0.004, 2.511, -7.125], [7.55, 5.044, -7.126], [2.523, 2.506, -7.122], [5.036, 0.0, -7.106], [5.034, 5.041, -7.1], [5.034, 2.513, -7.098], [0.005, 1.258, -6.241], [2.513, 1.253, -6.238], [0.003, 6.295, -6.239], [2.514, 6.299, -6.237], [2.519, 3.777, -6.242], [-0.002, 3.778, -6.239], [5.035, 1.256, -6.221], [5.036, 6.297, -6.22], [5.035, 3.778, -6.221], [1.258, 1.259, -5.345], [1.258, 6.295, -5.345], [3.775, 6.297, -5.336], [1.259, 3.777, -5.347], [6.298, 1.256, -5.34], [3.774, 1.257, -5.338], [6.297, 3.776, -5.337], [3.773, 3.776, -5.34], [6.297, 6.298, -5.336], [3.774, 5.033, -4.45], [1.259, 5.036, -4.454], [1.259, 0.0, -4.452], [1.259, 2.518, -4.454], [6.297, 5.036, -4.45], [3.774, 2.519, -4.45], [6.297, 2.517, -4.45], [3.774, 0.002, -4.449], [6.297, 0.001, -4.449], [0.0, 0.0, -3.561], [0.0, 2.518, -3.561], [0.0, 5.036, -3.561], [2.518, 0.0, -3.561], [2.518, 2.518, -3.561], [2.518, 5.036, -3.561], [5.036, 0.0, -3.561], [5.036, 2.518, -3.561], [5.036, 5.036, -3.561], [0.0, 1.259, -2.67], [0.0, 3.777, -2.67], [0.0, 6.294, -2.67], [2.518, 1.259, -2.67], [2.518, 3.777, -2.67], [2.518, 6.294, -2.67], [5.036, 1.259, -2.67], [5.036, 3.777, -2.67], [5.036, 6.294, -2.67], [1.259, 6.294, -1.78], [1.259, 1.259, -1.78], [1.259, 3.777, -1.78], [3.777, 6.294, -1.78], [3.777, 1.259, -1.78], [3.777, 3.777, -1.78], [6.294, 6.294, -1.78], [6.294, 1.259, -1.78], [6.294, 3.777, -1.78], [1.259, 7.553, -0.89], [1.259, 2.518, -0.89], [1.259, 5.036, -0.89], [3.777, 7.553, -0.89], [3.777, 2.518, -0.89], [3.777, 5.036, -0.89], [6.294, 7.553, -0.89], [6.294, 2.518, -0.89], [6.294, 5.036, -0.89], [2.518, 5.036, 0.0], [2.518, 0.0, 0.0], [2.518, 2.518, 0.0], [5.036, 5.036, 0.0], [5.036, 0.0, 0.0], [5.036, 2.518, 0.0], [7.553, 5.036, 0.0], [7.553, 0.0, 0.0], [7.553, 2.518, 0.0], [2.518, 6.294, 0.89], [2.518, 1.259, 0.89], [2.518, 3.777, 0.89], [5.036, 6.294, 0.89], [5.036, 1.259, 0.89], [5.036, 3.777, 0.89], [7.553, 6.294, 0.89], [7.553, 1.259, 0.89], [7.553, 3.777, 0.89], [3.777, 3.777, 1.78], [3.777, 6.294, 1.78], [3.777, 1.259, 1.78], [6.294, 3.777, 1.78], [6.294, 6.294, 1.78], [6.294, 1.259, 1.78], [1.259, 3.777, 1.78], [1.259, 6.294, 1.78], [1.259, 1.259, 1.78], [3.777, 5.036, 2.67], [3.777, 7.553, 2.67], [3.777, 2.518, 2.67], [6.294, 5.036, 2.67], [6.294, 7.553, 2.67], [6.294, 2.518, 2.67], [1.259, 5.036, 2.67], [1.259, 7.553, 2.67], [1.259, 2.518, 2.67], [5.036, 2.518, 3.561], [5.036, 5.036, 3.561], [5.036, 0.0, 3.561], [7.553, 2.518, 3.561], [7.553, 5.036, 3.561], [7.553, 0.0, 3.561], [2.518, 2.518, 3.561], [2.518, 5.036, 3.561], [2.518, 0.0, 3.561], [7.553, 1.257, 4.446], [2.519, 1.257, 4.445], [2.52, 6.296, 4.447], [-0.001, 6.296, 4.448], [0.004, 3.776, 4.448], [2.518, 3.777, 4.448], [5.039, 1.263, 4.457], [5.039, 3.777, 4.458], [5.04, 6.29, 4.457], [1.26, 1.254, 5.321], [1.26, 6.3, 5.324], [6.301, 3.774, 5.351], [1.261, 3.776, 5.328], [6.301, 1.266, 5.35], [6.301, 6.286, 5.354], [3.776, 3.774, 5.349], [3.773, 1.268, 5.346], [3.776, 6.286, 5.348], [1.26, 2.493, 6.196], [1.262, 5.059, 6.196], [1.264, 0.002, 6.218], [6.3, 0.002, 6.232], [6.307, 5.017, 6.254], [3.766, 2.532, 6.252], [3.775, 0.001, 6.227], [3.768, 5.018, 6.249], [6.309, 2.532, 6.254], [0.043, 5.03, 7.124], [0.014, 7.554, 7.115], [2.479, 2.523, 7.123], [5.035, -0.0, 7.115], [2.513, -0.002, 7.116], [0.044, 2.521, 7.125], [2.481, 5.028, 7.123], [5.035, 5.027, 7.163], [5.037, 2.528, 7.161], [0.404, 3.776, 7.988], [2.118, 3.776, 7.989], [0.037, 1.265, 7.997], [5.036, 3.777, 7.991], [0.037, 6.288, 7.995], [2.482, 1.266, 7.994], [2.484, 6.284, 7.996], [5.036, 1.242, 8.003], [5.037, 6.312, 8.006], [3.763, 1.275, 8.832], [6.309, 6.275, 8.835], [3.765, 6.275, 8.836], [6.308, 1.276, 8.834], [1.261, 1.305, 8.859], [1.261, 6.246, 8.858], [5.036, 3.775, 9.394], [2.468, 3.775, 9.392], [0.052, 3.776, 9.392], [6.359, 4.982, 10.151], [3.713, 4.983, 10.153], [6.358, 2.568, 10.15], [3.714, 2.566, 10.151], [1.259, 2.394, 10.398], [1.259, 5.162, 10.402], [3.247, -0.001, 10.378], [6.807, -0.0, 10.382], [1.252, -0.002, 12.479], [5.029, 3.775, 12.527], [5.029, 0.001, 12.585], [3.112, 5.69, 12.548], [6.946, 5.69, 12.548], [6.95, 1.862, 12.545], [3.108, 1.862, 12.546], [1.252, 3.778, 12.775], [6.914, -0.003, 14.688], [6.896, 3.778, 14.701], [3.143, -0.003, 14.688], [3.161, 3.778, 14.701], [1.252, 1.866, 14.71], [1.252, 5.685, 14.716], [5.028, 1.885, 14.682], [5.028, 5.669, 14.683], [5.028, 3.781, 16.841], [5.028, -0.005, 16.84], [1.252, 3.781, 16.85], [1.252, -0.004, 16.847], [6.908, 1.888, 16.851], [6.911, 5.665, 16.851], [3.149, 1.888, 16.851], [3.146, 5.665, 16.851], [5.028, 1.888, 18.992], [5.028, 5.666, 19.041], [1.251, 1.89, 18.977], [1.252, 5.663, 18.986], [6.889, 3.772, 18.998], [6.887, 0.004, 18.997], [3.168, 3.772, 18.998], [3.169, 0.004, 18.996]]}}], "notes_on_the_results": {"notes": ["the search could add or remove atoms at the chemical potentials given, as if from a reservoir, and the interface energy includes what that gained; had the two crystals been their only source, with pure elements left over, the same cells would give 2.34 J/m², or less if those elements reacted in turn"]}, "run_times": ["structure search with the learned potential PET-MAD, 3 runs (123 to 244 atoms): 1,342 to 2,611 s each on 16 vCPUs (AMD EPYC).", "r²SCAN relaxation in our DFT code (244 atoms): 455 s on 16 vCPUs (AMD EPYC).", "r²SCAN single point in our DFT code (244 atoms): 548 s on 16 vCPUs (AMD EPYC)."]}